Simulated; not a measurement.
{"formula": "Hf3ZrN", "space_group": "Cm", "property": "electric field gradients and quadrupole couplings", "method": {"name": "r²SCAN", "program": "dft", "known_error": "In our tests on 74 crystals, 83 quadrupole couplings of various elements lay typically 10% from the measured ones, and within 25% four times in five, though small ones can be far off."}, "notes": ["The gradients are for atoms at rest. Vzz is the tensor's principal value of largest size. A coupling is the size of eQVzz/h, for the isotope's tabulated quadrupole moment Q (Stone, IAEA, INDC(NDS)-0833, 2021). A site's number counts its element's sites in the structure's order.", "Spin–orbit coupling is left out, which can move the gradients at and beside Hf. In our tests it moved some heavy elements' by next to nothing, and Bi's in Bi₂Se₃ by over half."], "caution": "Some of these results are doubtful; see the notes after them.", "structure": {"cell": {"a": 10.359, "b": 6.42, "c": 5.659, "beta": 90.04}, "sites": [["Hf", "2a", 0, 0, 0], ["Hf", "2a", 0.2444, 0, 0.6499], ["Hf", "4b", 0.2459, 0.2452, 0.1738], ["Hf", "4b", 0.4952, 0.2498, 0.4786], ["Zr", "2a", 0.4918, 0, 0.9968], ["Zr", "2a", 0.7466, 0, 0.6806], ["N", "2a", 0.1145, 0, 0.3294], ["N", "2a", 0.3757, 0, 0.3321]], "relaxed_in": "r²SCAN", "starting_structure": "a calculated one from the Alexandria database"}, "values": {"sites": {"Hf1": {"Vzz_1e21_V_per_m2": -17.5, "asymmetry": 0.19, "isotope": "177Hf", "quadrupole_coupling_size_MHz": 1429, "highest_NQR_line_MHz": 305}, "Hf2": {"Vzz_1e21_V_per_m2": -18.6, "asymmetry": 0.08, "isotope": "177Hf", "quadrupole_coupling_size_MHz": 1516, "highest_NQR_line_MHz": 325}, "Hf3": {"Vzz_1e21_V_per_m2": -20.2, "asymmetry": 0.68, "isotope": "177Hf", "quadrupole_coupling_size_MHz": 1647, "highest_NQR_line_MHz": 335}, "Hf4": {"Vzz_1e21_V_per_m2": -27.1, "asymmetry": 0.81, "isotope": "177Hf", "quadrupole_coupling_size_MHz": 2209, "highest_NQR_line_MHz": 440}, "Zr1": {"Vzz_1e21_V_per_m2": -7.38, "asymmetry": 0.28, "isotope": "91Zr", "quadrupole_coupling_size_MHz": 31.4, "highest_NQR_line_MHz": 9.29}, "Zr2": {"Vzz_1e21_V_per_m2": 2.94, "asymmetry": 0.09, "isotope": "91Zr", "quadrupole_coupling_size_MHz": 12.5, "highest_NQR_line_MHz": 3.75}, "N1": {"Vzz_1e21_V_per_m2": -0.68, "asymmetry": 0.59, "Vzz_axis": "along a", "isotope": "14N", "quadrupole_coupling_size_MHz": 0.337, "highest_NQR_line_MHz": 0.302}, "N2": {"Vzz_1e21_V_per_m2": -0.76, "asymmetry": 0.95, "Vzz_axis": "at 52° to its shortest bond (to Hf)", "isotope": "14N", "quadrupole_coupling_size_MHz": 0.376, "highest_NQR_line_MHz": 0.372}}}, "ground_state": {"method": "r²SCAN", "program": "dft", "energy_above_hull_meV_per_atom": 39, "magnetic_order": "none"}, "notes_on_the_results": {"notes": ["By Löwdin's projections, N1's p orbital along the axis of Vzz holds 1.42 electrons, and the two across it 1.40 each on average; N2's p orbital along the axis of Vzz holds 1.42 electrons, and the two across it 1.39 each on average. These counts move charge from anions to cations, so they compare only between sites with like neighbours, and to about 0.03 electron. In our tests an imbalance of under 0.2 electron followed the gradient poorly.", "At Hf1, Hf2, Hf3, Hf4, Zr1 and Zr2, a coarser mesh of k-points may change the gradient by up to a quarter, or by 0.04 × 10²¹ V/m² where it is small.", "Where the asymmetry is near 1, Vzz's sign and axis say little."]}, "run_times": {"this_property": ["r²SCAN single point with electric field gradients, 2 runs (10 atoms): 51 s (960 k-points) and 84 s (2,048 k-points) on 16 vCPUs (AMD EPYC).", "r²SCAN single point (10 atoms, 504 k-points): 37 s on 16 vCPUs (AMD EPYC).", "Together these used 46 vCPU-minutes."]}}